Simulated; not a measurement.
{"material": "amorphous HfO₂", "defect": "Co in place of Hf", "method": "These results are calculated by density functional theory, in the hybrid HSE06 unless a key names another functional. The film is modelled by 6 periodic cells, with no surface, which were chosen from 12 for a low energy and a wide gap. First the learned potential PET-MAD-S 1.6 quenched them from the melt at about 70 K/ps, with springs to keep hot anions from pairing. r²SCAN then aged each by keeping whichever of over 100 local disturbances lowered it, and r²SCAN+rVV10 relaxed it to zero stress. Plain r²SCAN then relaxed its atoms once more. Each site is a random Hf atom of a cell. The film only relaxes about the defect, and isn't melted or annealed with it, so an impurity that was there during growth may be bonded otherwise. Our plane-wave PAW DFT code relaxed each charge at fixed volume and spin, first in r²SCAN (500 eV) from distorted starts and from the neighbouring charges' structures, and then in HSE06 (450 eV) from the best of those, at Γ. Spin–orbit coupling and zero-point motion are left out. Charged cells have Kumagai and Oba's correction, and vertical levels that of Gake et al., both in our own code, with the film's dielectric constants from perturbation theory in r²SCAN, at Γ in one to three of its cells.", "known_error": "In our tests, mostly on vacancies, H and main-group guests in oxides and nitrides, a site's thermodynamic level in HSE06 moved by 0.05 eV in VASP at the same structures (root mean square), by 0.2 in a cell four times as large, and by 0.2 with 60% more starts, which moved a mean of six sites by 0.1. Most hardly moved, and a few by 1 eV or more. Those starts moved HSE06's vertical levels by 0.4 eV, and formation energies in both HSE06 and r²SCAN by 0.2, apart from two sites in Si₃N₄. Where we compared them, HSE06's gaps of such cells lay from about 1.5 eV under measured ones (SiO₂ and AlN) to about 1 over (Nb₂O₅), so whether a level near an edge is in a real film's gap isn't settled.", "check_against_measurements": "In HSE06, eleven vertical levels in amorphous oxides were 0.9 eV from measured absorption, photoemission and detrapping energies (root mean square), which misses our bar of 0.6, though an absorption also has the attraction that these leave out. The error in a change was 1.2 eV, against 2.1 for predicting none. HSE06's thermodynamic levels in two silicate glasses failed against redox potentials in melts: under 80% of pairs were in order, and changes were worse than predicting none. A melt compensates each charge and these cells don't, and the errors follow the defect's charge, by about 1 eV for each unit.", "definitions": "A level is the Fermi level at which two relaxed charges are equal in energy, whatever barrier lies between them. A vertical level keeps the atoms of its first charge, and has no attraction between electron and hole. Each method's edges are its own highest filled and lowest empty levels of the same cell with nothing added. They can be tail states, and they and the film's own traps can lie on the miscoordinated atoms that a fast quench leaves. U is the level at which a charge gains an electron less that at which it loses one. It is given only at sites where every carrier is on or beside the defect, and the spin on the Co changes in both steps with no bond between anions made or broken, so its mean needn't be the difference of the mean levels. A carrier counts as spread if under about half of it lies in a sphere of 15 atoms' volume. So small a cell can't hold a shallow, hydrogen-like state. A state with no unpaired electron is spin-restricted. Each method has its own state of each charge, which is the lowest that it found, except that one with a spread carrier has to be 0.7 eV lower to count, and one with a carrier trapped elsewhere 0.5 eV. Charges that weren't tried can be lower, as the film itself can trap further carriers. A bond is any contact within 0.45 Å of the covalent radii's sum that no third atom bridges at over 80°. Formation energies have the Fermi level at the method's own valence edge, and exchange atoms with fcc Co and hcp Hf. They leave out what the glass itself gained, where undoing the defect shows a gain. If the Co held all the change, its formal valence would be the charge plus 4. An atom's spin or share is that in its Voronoi cell.", "charges_tried": ["+1", "0", "−1", "−2", "−3"], "site": "2 of 6", "place_angstrom": [1.61, 8.99, 2.24], "bonds_of_the_Hf_that_was_there_in_r2scan": "O at 2.02, O at 2.07, O at 2.08, O at 2.11, O at 2.22, O at 2.27 Å", "the_host_cells_atoms_by_number_of_bonds_in_r2scan": {"Hf": {"6": 9, "7": 20, "8": 6, "9": 1}, "O": {"2": 1, "3": 37, "4": 32, "5": 2}}, "structure_before_relaxing_made_from_the_r2scan_host": {"lattice_angstrom": [[10.716, 0.198, -0.135], [0.195, 10.856, 0.181], [-0.131, 0.181, 10.721]], "positions_angstrom": {"Hf1": [1.67, 3.96, 5.41], "Hf2": [6.84, 9.04, 3.73], "Hf3": [1.4, 0.49, 5.13], "Hf4": [10.37, 1.7, 2.47], "Hf5": [6.75, 5.89, 2.44], "Hf6": [5.94, 1.47, 8.75], "Hf7": [9.3, 11.17, 10.78], "Hf8": [10.06, 5.91, 7.61], "Hf9": [9.34, 3.9, 4.69], "Hf10": [2.89, 4.46, 9.14], "Hf11": [5.9, 4.32, 7.35], "Hf12": [5.94, 4.17, 10.67], "Hf13": [2.96, 1.64, 7.52], "Hf14": [10.06, 9.2, 4.92], "Hf15": [5.26, 6.97, 9.06], "Hf16": [3.14, 9.58, 9.57], "Hf17": [7.66, 6.71, 5.67], "Hf18": [6.6, 9.41, 0.5], "Hf19": [2.44, 4.19, 1.81], "Hf20": [4.82, 9.37, 6.46], "Hf21": [9.97, 4.2, 0.06], "Hf22": [10.19, 6.52, 2.88], "Hf23": [7.77, 9.19, 8.01], "Hf24": [6.88, 1.93, 2.2], "Hf25": [0.23, 10.12, 8.13], "Hf26": [4.4, 6.13, 4.87], "Hf27": [4.11, 7.13, 1.28], "Hf28": [2.0, 7.46, 6.84], "Hf29": [1.72, 1.21, 0.14], "Hf30": [8.98, 7.84, 10.76], "Hf31": [9.47, 2.66, 7.6], "Hf32": [4.57, 2.64, 4.63], "Hf33": [1.31, 6.86, 10.36], "Hf34": [4.22, 10.75, 2.73], "Hf35": [7.54, 0.67, 5.51], "O36": [5.91, 6.32, 6.53], "O37": [1.08, 9.46, 6.24], "O38": [8.3, 10.36, 4.19], "O39": [10.89, 7.74, 1.1], "O40": [1.42, 5.94, 8.25], "O41": [3.9, 3.96, 0.49], "O42": [8.36, 4.91, 6.44], "O43": [4.77, 8.72, 10.52], "O44": [1.63, 2.27, 1.87], "O45": [2.92, 12.92, 5.52], "O46": [9.86, 4.17, 8.78], "O47": [5.77, 6.01, 0.48], "O48": [3.08, 4.05, 3.8], "O49": [10.38, 2.18, 0.23], "O50": [2.34, 2.45, 9.4], "O51": [8.77, 2.79, 3.06], "O52": [10.02, 6.48, 9.68], "O53": [5.26, 10.09, 4.49], "O54": [4.22, 5.5, 7.98], "O55": [8.57, 6.46, 1.55], "O56": [6.48, 1.84, 4.32], "O57": [3.57, 8.38, 7.98], "O58": [6.67, 10.97, 7.29], "O59": [7.33, 10.84, 9.79], "O60": [0.13, 5.08, 4.43], "O61": [7.0, 8.8, 5.87], "O62": [0.42, 2.4, 4.34], "O63": [8.83, 2.14, 5.75], "O64": [1.35, 4.74, 10.56], "O65": [10.68, 10.97, 4.02], "O66": [6.36, 8.0, 1.96], "O67": [7.37, 2.75, 7.96], "O68": [8.59, 9.35, 1.06], "O69": [3.64, 8.67, 2.54], "O70": [2.53, 3.62, 7.25], "O71": [4.54, 1.8, 2.78], "O72": [8.55, 0.98, 1.52], "O73": [10.65, 4.05, 6.44], "O74": [2.51, 5.83, 5.66], "O75": [3.22, 0.0, 0.67], "O76": [6.55, 5.36, 8.98], "O77": [4.63, 5.95, 2.85], "O78": [8.79, 7.82, 4.11], "O79": [1.26, 8.44, 8.75], "O80": [4.18, 0.38, 8.78], "O81": [0.54, 10.55, 1.32], "O82": [3.32, 10.74, 6.54], "O83": [2.19, -0.24, 3.37], "O84": [8.21, 5.38, 3.88], "O85": [5.37, 4.34, 5.25], "O86": [2.31, 6.24, 1.68], "O87": [6.34, 3.89, 2.11], "O88": [6.27, 7.04, 4.18], "O89": [4.9, 2.24, 6.76], "O90": [5.87, 8.63, 8.04], "O91": [10.81, 4.87, 1.8], "O92": [6.27, 1.91, 0.17], "O93": [0.72, 1.14, 7.0], "O94": [8.09, 4.01, 0.23], "O95": [6.27, 10.57, 2.16], "O96": [10.72, 7.36, 6.23], "O97": [2.37, 8.43, 0.4], "O98": [3.75, 7.97, 5.53], "O99": [9.25, 10.14, 6.7], "O100": [8.51, 7.34, 7.49], "O101": [0.61, 8.02, 3.7], "O102": [9.55, 9.42, 9.36], "O103": [4.92, 3.32, 8.99], "O104": [7.22, 8.08, 9.89], "O105": [3.35, 6.57, 10.04], "O106": [1.63, 10.9, 9.43], "O107": [9.58, 1.03, 8.72], "Co108": [1.61, 8.99, 2.24]}}, "gap_in_hse06_ev": 5.43, "gap_in_r2scan_ev": 4.33, "levels": [{"charges": "+1/0", "above_valence_edge_in_hse06_ev": 1.57, "below_conduction_edge_in_hse06_ev": 3.86, "above_valence_edge_in_r2scan_ev": 0.44, "notes_on_hse06": ["Here the spin changes on the atoms beside the Co, and hardly on the Co itself."]}, {"charges": "0/−1", "above_valence_edge_in_hse06_ev": 0.59, "below_conduction_edge_in_hse06_ev": 4.84, "above_valence_edge_in_r2scan_ev": 0.12, "notes_on_hse06": ["Here the spin changes on the atoms beside the Co, and hardly on the Co itself."]}, {"charges": "−1/−2", "above_valence_edge_in_hse06_ev": 1.37, "below_conduction_edge_in_hse06_ev": 4.06, "above_valence_edge_in_r2scan_ev": 1.03}, {"charges": "−2/−3", "above_valence_edge_in_hse06_ev": 4.87, "below_conduction_edge_in_hse06_ev": 0.56, "above_valence_edge_in_r2scan_ev": 3.74}, {"charges": "+1/−1", "above_valence_edge_in_hse06_ev": 1.08, "below_conduction_edge_in_hse06_ev": 4.35, "above_valence_edge_in_r2scan_ev": 0.28}], "vertical_levels": [{"from_charge": "+1", "to_charge": "0", "above_valence_edge_in_hse06_ev": 2.38, "below_conduction_edge_in_hse06_ev": 3.05}, {"from_charge": "0", "to_charge": "−1", "above_valence_edge_in_hse06_ev": 2.3, "below_conduction_edge_in_hse06_ev": 3.13}, {"from_charge": "−1", "to_charge": "−2", "above_valence_edge_in_hse06_ev": 2.44, "below_conduction_edge_in_hse06_ev": 2.99}, {"from_charge": "−2", "to_charge": "−1", "above_valence_edge_in_hse06_ev": 0.36, "below_conduction_edge_in_hse06_ev": 5.08}, {"from_charge": "−2", "to_charge": "−3", "above_valence_edge_in_hse06_ev": 5.69, "below_conduction_edge_in_hse06_ev": -0.26, "notes_on_hse06": ["Here it lies within the conduction band."]}, {"from_charge": "−3", "to_charge": "−2", "above_valence_edge_in_hse06_ev": 3.89, "below_conduction_edge_in_hse06_ev": 1.55}], "u_by_charge_in_hse06_ev": {"−2": 3.5}, "states_in_hse06": [{"charge": "+1", "unpaired_electrons": 4, "carriers": "on or beside the defect", "lowest_of_the_charges_tried_at_fermi_levels": "below 1.08 eV", "formation_energy_in_r2scan_ev": 9.07, "correction_included_in_hse06_ev": -0.17, "bonds_of_the_added_Co": "O at 1.85, O at 1.89, O at 2.00, O at 2.04, O at 2.26, O at 2.30 Å", "new_bonds_between_anions": ["O39–O97 at 1.45 Å"], "atoms_with_most_spin": [{"atom": "Co108", "spin": 3.21}, {"atom": "O101", "spin": 0.2, "from_the_added_atom_angstrom": 1.9, "bonds": "Co at 1.85, Hf at 2.06, Hf at 2.12 Å"}, {"atom": "O81", "spin": 0.16, "from_the_added_atom_angstrom": 1.9, "bonds": "Co at 1.89, Hf at 2.10, Hf at 2.16, Hf at 2.38 Å"}, {"atom": "O65", "spin": 0.15, "from_the_added_atom_angstrom": 2.0, "bonds": "Co at 2.00, Hf at 2.08, Hf at 2.28, Hf at 2.30 Å"}], "other_minima": [{"uncorrected_energy_over_this_in_hse06_ev": 0.06, "unpaired_electrons": 4}, {"uncorrected_energy_over_this_in_hse06_ev": 0.89, "unpaired_electrons": 4, "carriers": "some trapped elsewhere in the film"}, {"uncorrected_energy_over_this_in_hse06_ev": 1.03, "unpaired_electrons": 2, "carriers": "some trapped elsewhere in the film"}, {"uncorrected_energy_over_this_in_hse06_ev": 1.15, "unpaired_electrons": 2, "carriers": "some trapped elsewhere in the film"}], "unpaired_electrons_tried_in_either_method": [0, 2, 4], "starts": {"HSE06": 7, "r²SCAN": 33}, "largest_force_ev_per_angstrom": 0.016, "relaxed_positions_of_atoms_that_moved_over_0.15_angstrom": {"Hf1": [1.52, 3.78, 5.43], "Hf3": [1.43, 0.4, 4.96], "Hf4": [10.42, 2.0, 2.29], "Hf5": [7.12, 5.72, 2.15], "Hf6": [6.1, 1.5, 8.97], "Hf8": [9.87, 5.98, 7.59], "Hf9": [9.04, 3.96, 4.77], "Hf13": [3.12, 1.6, 7.43], "Hf16": [3.55, 9.61, 8.78], "Hf17": [7.45, 6.78, 5.7], "Hf18": [6.24, 9.26, 0.56], "Hf19": [2.5, 3.98, 1.79], "Hf20": [4.96, 8.76, 6.15], "Hf21": [9.97, 4.54, 0.17], "Hf22": [11.13, 6.36, 2.84], "Hf26": [4.03, 6.01, 4.4], "Hf28": [1.87, 7.43, 6.55], "Hf29": [2.17, 0.94, 0.06], "Hf30": [8.98, 8.01, 11.01], "Hf31": [9.31, 2.78, 7.75], "Hf33": [1.27, 7.01, 9.87], "Hf34": [4.36, 10.68, 2.8], "O36": [5.83, 6.7, 6.9], "O37": [1.07, 9.45, 6.07], "O39": [11.45, 7.5, 0.91], "O40": [1.29, 5.9, 8.1], "O42": [8.17, 4.98, 6.49], "O43": [4.48, 8.63, 10.36], "O44": [1.87, 2.1, 1.72], "O45": [3.11, 12.68, 5.44], "O46": [9.68, 4.36, 8.88], "O47": [5.66, 6.16, 0.36], "O49": [10.07, 2.57, 0.33], "O51": [8.77, 2.99, 3.02], "O52": [9.94, 6.71, 9.65], "O54": [4.15, 5.37, 8.05], "O55": [9.44, 6.35, 1.7], "O56": [6.62, 1.97, 4.39], "O57": [3.61, 7.88, 7.69], "O58": [7.14, 11.19, 7.67], "O59": [7.3, 10.8, 10.22], "O60": [-0.12, 4.94, 4.43], "O61": [7.05, 9.06, 6.08], "O62": [0.54, 2.28, 4.33], "O64": [1.29, 4.92, 10.56], "O65": [10.77, 10.95, 3.75], "O66": [7.32, 7.96, 1.78], "O67": [7.34, 2.91, 8.12], "O68": [9.64, 9.41, 1.27], "O69": [4.83, 8.7, 2.15], "O71": [4.71, 1.74, 2.81], "O72": [8.67, 0.98, 1.66], "O73": [10.5, 4.04, 6.49], "O74": [2.19, 5.71, 5.41], "O75": [3.76, 0.03, 0.65], "O77": [5.03, 6.01, 2.68], "O78": [8.54, 7.86, 4.29], "O79": [1.36, 8.49, 8.48], "O80": [4.32, 0.57, 8.82], "O81": [0.69, 10.93, 1.17], "O82": [3.57, 10.39, 6.85], "O83": [2.3, -0.5, 3.28], "O84": [7.73, 5.36, 4.03], "O85": [5.19, 4.58, 5.33], "O86": [2.5, 6.08, 2.5], "O88": [5.85, 7.47, 4.53], "O89": [5.02, 2.3, 6.67], "O90": [5.65, 8.99, 8.18], "O91": [11.18, 4.43, 1.94], "O92": [6.59, 2.1, 0.17], "O93": [1.03, 1.0, 6.91], "O94": [7.97, 4.78, 0.51], "O95": [6.49, 10.59, 2.17], "O96": [10.57, 7.38, 6.11], "O97": [1.87, 8.21, 0.94], "O98": [3.4, 7.82, 5.16], "O101": [0.5, 8.14, 3.57], "O105": [3.19, 6.55, 10.06], "O106": [1.93, 10.7, 9.38], "O107": [9.8, 1.15, 8.77], "Co108": [0.88, 9.59, 2.49]}}, {"charge": "0", "unpaired_electrons": 5, "carriers": "on or beside the defect", "formation_energy_in_r2scan_ev": 9.51, "bonds_of_the_added_Co": "O at 1.88, O at 1.89, O at 1.91, O at 1.94, O at 2.16 Å", "atoms_with_most_spin": [{"atom": "Co108", "spin": 3.2}, {"atom": "O97", "spin": 0.95, "from_the_added_atom_angstrom": 1.9, "bonds": "Co at 1.89, Hf at 2.23 Å"}, {"atom": "O101", "spin": 0.18, "from_the_added_atom_angstrom": 1.9, "bonds": "Co at 1.88, Hf at 2.07, Hf at 2.10 Å"}, {"atom": "O83", "spin": 0.16, "from_the_added_atom_angstrom": 1.9, "bonds": "Co at 1.94, Hf at 2.02, Hf at 2.08 Å"}], "other_minima": [{"uncorrected_energy_over_this_in_hse06_ev": -0.49, "unpaired_electrons": 3, "carriers": "some trapped elsewhere in the film"}, {"uncorrected_energy_over_this_in_hse06_ev": -0.06, "unpaired_electrons": 1, "carriers": "some trapped elsewhere in the film"}, {"uncorrected_energy_over_this_in_hse06_ev": 0.5, "unpaired_electrons": 3}], "unpaired_electrons_tried_in_either_method": [1, 3, 5], "starts": {"HSE06": 4, "r²SCAN": 41}, "largest_force_ev_per_angstrom": 0.017, "relaxed_positions_of_atoms_that_moved_over_0.15_angstrom": {"Hf1": [1.56, 3.79, 5.43], "Hf4": [10.39, 1.9, 2.33], "Hf5": [7.13, 5.62, 2.14], "Hf6": [6.07, 1.48, 8.86], "Hf8": [9.89, 5.94, 7.57], "Hf9": [9.14, 3.99, 4.72], "Hf10": [2.69, 4.39, 9.13], "Hf11": [5.75, 4.33, 7.42], "Hf12": [5.79, 4.17, 10.63], "Hf16": [3.58, 9.58, 8.9], "Hf17": [7.44, 6.75, 5.72], "Hf18": [6.51, 9.23, 0.62], "Hf19": [2.47, 3.95, 1.81], "Hf20": [4.93, 8.83, 6.18], "Hf21": [9.95, 4.4, 0.13], "Hf22": [11.09, 6.39, 2.68], "Hf26": [4.09, 6.01, 4.48], "Hf28": [1.9, 7.41, 6.63], "Hf29": [1.91, 0.94, 0.07], "Hf30": [8.97, 7.84, 11.02], "Hf31": [9.31, 2.74, 7.66], "Hf33": [1.18, 6.99, 9.97], "Hf34": [4.37, 10.7, 2.74], "O36": [5.84, 6.58, 6.94], "O39": [11.15, 7.64, 0.82], "O40": [1.29, 5.88, 8.14], "O41": [3.83, 3.97, 0.35], "O44": [1.79, 2.04, 1.8], "O45": [3.06, 12.7, 5.47], "O46": [9.74, 4.25, 8.85], "O47": [5.64, 6.08, 0.35], "O49": [10.22, 2.42, 0.28], "O51": [8.77, 2.99, 2.99], "O52": [9.86, 6.59, 9.6], "O53": [5.37, 10.16, 4.58], "O54": [4.15, 5.39, 8.23], "O55": [9.29, 6.21, 1.73], "O56": [6.6, 1.94, 4.35], "O57": [3.64, 7.88, 7.75], "O58": [7.09, 11.17, 7.54], "O59": [7.26, 10.78, 10.02], "O60": [-0.03, 5.01, 4.38], "O61": [7.03, 8.99, 6.05], "O64": [1.25, 4.92, 10.57], "O65": [10.8, 10.92, 3.75], "O66": [7.22, 7.74, 1.86], "O67": [7.33, 2.9, 8.02], "O68": [8.79, 9.42, 1.08], "O69": [4.96, 8.75, 2.2], "O74": [2.29, 5.69, 5.53], "O75": [3.5, 0.07, 0.69], "O77": [4.99, 5.98, 2.71], "O78": [8.54, 7.82, 4.31], "O79": [1.35, 8.44, 8.54], "O80": [4.3, 0.56, 8.85], "O81": [0.55, 10.68, 1.2], "O82": [3.57, 10.38, 6.92], "O83": [2.4, -0.51, 3.44], "O84": [7.71, 5.31, 4.04], "O85": [5.19, 4.54, 5.36], "O86": [2.42, 6.05, 2.37], "O87": [6.2, 3.8, 2.03], "O88": [5.81, 7.43, 4.58], "O90": [5.68, 8.98, 8.16], "O91": [11.14, 4.4, 1.89], "O92": [6.57, 2.04, 0.11], "O93": [0.98, 1.01, 6.94], "O94": [7.96, 4.6, 0.5], "O95": [6.49, 10.64, 2.16], "O97": [2.4, 8.58, 1.36], "O98": [3.4, 7.83, 5.21], "O101": [0.53, 8.11, 3.59], "O105": [3.11, 6.74, 10.19], "O106": [1.91, 10.68, 9.35], "O107": [9.74, 1.12, 8.72], "Co108": [1.24, 9.49, 2.53]}}, {"charge": "−1", "unpaired_electrons": 4, "carriers": "on or beside the defect", "lowest_of_the_charges_tried_at_fermi_levels": "above 1.08 eV and below 1.37 eV", "formation_energy_in_r2scan_ev": 9.63, "correction_included_in_hse06_ev": 0.24, "bonds_of_the_added_Co": "O at 1.85, O at 1.89, O at 2.00, O at 2.12, O at 2.13 Å", "atoms_with_most_spin": [{"atom": "Co108", "spin": 3.21}, {"atom": "O101", "spin": 0.23, "from_the_added_atom_angstrom": 1.9, "bonds": "Co at 1.85, Hf at 2.11, Hf at 2.15 Å"}, {"atom": "O81", "spin": 0.17, "from_the_added_atom_angstrom": 1.9, "bonds": "Co at 1.89, Hf at 2.18, Hf at 2.20, Hf at 2.49 Å"}, {"atom": "O97", "spin": 0.12, "from_the_added_atom_angstrom": 2.0, "bonds": "Co at 2.00, Hf at 2.15, Hf at 2.18, Hf at 2.25 Å"}], "other_minima": [{"uncorrected_energy_over_this_in_hse06_ev": 0.44, "unpaired_electrons": 2}], "unpaired_electrons_tried_in_either_method": [0, 2, 4], "starts": {"HSE06": 2, "r²SCAN": 28}, "largest_force_ev_per_angstrom": 0.04, "relaxed_positions_of_atoms_that_moved_over_0.15_angstrom": {"Hf3": [1.53, 0.34, 5.03], "Hf11": [5.7, 4.31, 7.39], "Hf18": [6.58, 9.3, 0.62], "Hf19": [2.5, 4.01, 1.88], "Hf21": [9.97, 4.32, 0.15], "Hf22": [10.92, 6.35, 2.66], "Hf30": [8.85, 7.76, 11.09], "Hf31": [9.22, 2.86, 7.68], "Hf33": [1.24, 6.99, 10.29], "O44": [1.84, 2.05, 1.94], "O49": [10.48, 2.3, 0.27], "O52": [9.93, 6.6, 9.72], "O55": [9.13, 5.99, 1.64], "O58": [6.82, 11.02, 7.38], "O59": [7.21, 10.82, 9.91], "O64": [1.31, 4.89, 10.61], "O66": [7.27, 7.79, 1.87], "O67": [7.22, 2.86, 8.04], "O68": [8.71, 9.45, 1.0], "O69": [4.91, 8.72, 2.21], "O75": [3.32, -0.02, 0.56], "O78": [8.74, 7.79, 4.27], "O83": [2.32, -0.6, 3.28], "O84": [7.89, 5.22, 4.1], "O86": [2.18, 6.13, 2.04], "O91": [11.11, 4.4, 1.93], "O93": [0.9, 1.01, 6.91], "O95": [6.46, 10.65, 2.16], "O97": [2.45, 8.44, 0.69], "O101": [0.66, 8.1, 3.57], "O107": [9.58, 1.16, 8.64], "Co108": [1.27, 9.13, 2.15]}}, {"charge": "−2", "unpaired_electrons": 3, "carriers": "on or beside the defect", "lowest_of_the_charges_tried_at_fermi_levels": "above 1.37 eV and below 4.87 eV", "formation_energy_in_r2scan_ev": 10.65, "correction_included_in_hse06_ev": 0.68, "bonds_of_the_added_Co": "O at 1.99, O at 2.00, O at 2.13, O at 2.14, O at 2.31 Å", "atoms_with_most_spin": [{"atom": "Co108", "spin": 2.75}], "unpaired_electrons_tried_in_either_method": [1, 3], "starts": {"HSE06": 1, "r²SCAN": 17}, "largest_force_ev_per_angstrom": 0.017, "relaxed_positions_of_atoms_that_moved_over_0.15_angstrom": {"Hf3": [1.51, 0.38, 5.02], "Hf11": [5.69, 4.31, 7.39], "Hf18": [6.58, 9.3, 0.61], "Hf19": [2.49, 4.0, 1.88], "Hf21": [9.97, 4.35, 0.15], "Hf22": [10.96, 6.39, 2.66], "Hf30": [8.85, 7.75, 11.11], "Hf31": [9.23, 2.86, 7.68], "Hf33": [1.24, 7.01, 10.27], "O44": [1.85, 2.04, 1.93], "O49": [10.48, 2.36, 0.27], "O52": [9.91, 6.6, 9.7], "O55": [9.11, 5.99, 1.67], "O58": [6.82, 11.03, 7.37], "O59": [7.19, 10.81, 9.9], "O64": [1.31, 4.91, 10.6], "O65": [10.78, 10.97, 3.9], "O66": [7.26, 7.8, 1.87], "O67": [7.23, 2.87, 8.04], "O68": [8.71, 9.45, 0.99], "O69": [4.9, 8.73, 2.21], "O78": [8.69, 7.81, 4.29], "O81": [0.48, 10.66, 1.17], "O83": [2.4, -0.53, 3.38], "O84": [7.87, 5.22, 4.11], "O86": [2.21, 6.12, 2.05], "O91": [11.11, 4.39, 1.93], "O93": [0.87, 1.04, 6.91], "O95": [6.46, 10.65, 2.16], "O97": [2.47, 8.39, 0.62], "O102": [9.54, 9.56, 9.28], "O107": [9.59, 1.17, 8.65], "Co108": [1.35, 9.2, 2.23]}}, {"charge": "−3", "unpaired_electrons": 2, "carriers": "on or beside the defect", "lowest_of_the_charges_tried_at_fermi_levels": "above 4.87 eV", "formation_energy_in_r2scan_ev": 14.39, "correction_included_in_hse06_ev": 1.34, "bonds_of_the_added_Co": "O at 2.06, O at 2.14, O at 2.17, O at 2.29, O at 2.32 Å", "atoms_with_most_spin": [{"atom": "Co108", "spin": 2.01}], "other_minima": [{"uncorrected_energy_over_this_in_hse06_ev": 0.23, "unpaired_electrons": 4, "carriers": "some trapped elsewhere in the film"}], "unpaired_electrons_tried_in_either_method": [0, 2, 4], "starts": {"HSE06": 2, "r²SCAN": 13}, "largest_force_ev_per_angstrom": 0.026, "relaxed_positions_of_atoms_that_moved_over_0.15_angstrom": {"Hf11": [5.7, 4.3, 7.38], "Hf18": [6.58, 9.29, 0.61], "Hf19": [2.49, 3.98, 1.87], "Hf21": [9.98, 4.35, 0.15], "Hf22": [11.0, 6.4, 2.64], "Hf30": [8.86, 7.74, 11.11], "Hf31": [9.25, 2.85, 7.67], "Hf33": [1.24, 7.01, 10.23], "O39": [10.92, 7.71, 0.95], "O44": [1.85, 2.02, 1.92], "O49": [10.47, 2.38, 0.27], "O52": [9.9, 6.61, 9.67], "O55": [9.14, 5.99, 1.67], "O58": [6.82, 11.04, 7.36], "O59": [7.18, 10.79, 9.89], "O64": [1.3, 4.91, 10.58], "O66": [7.27, 7.79, 1.87], "O67": [7.25, 2.87, 8.03], "O68": [8.71, 9.44, 0.99], "O69": [4.93, 8.74, 2.19], "O75": [3.34, -0.04, 0.54], "O78": [8.67, 7.83, 4.28], "O81": [0.49, 10.67, 1.12], "O83": [2.44, -0.42, 3.48], "O84": [7.86, 5.23, 4.1], "O86": [2.22, 6.09, 2.02], "O91": [11.12, 4.37, 1.93], "O93": [0.84, 1.07, 6.93], "O95": [6.47, 10.66, 2.16], "O97": [2.48, 8.38, 0.5], "O102": [9.54, 9.56, 9.27], "O106": [1.72, 10.94, 9.31], "O107": [9.59, 1.17, 8.66], "Co108": [1.46, 9.09, 2.24]}}]}